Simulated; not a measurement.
{"series": "on β-Si₃N₄(0001) with 6.0 NH₂ and 6.0 NH per nm²: first GaMe₃ binds at N–H and loses Me as CH₄; then NH₃ replaces the grafted group's Me with NH₂, releasing CH₄ (twice); and in this step SiH₂L₂ binds at the grafted group's N–H and loses L as HL", "what_changes": "the ligand L", "about": "These values are gathered from the members' own records, and the series may have further members that aren't given here. A pair of members is compared in the methods that have both. The methods disagree on it if two put it in opposite orders, each by more than any stated margin, and it's otherwise too close to tell if one is within that margin. Signs are counted likewise. A percentage is null where the mean size is within the margin. Agreement between methods doesn't show that they're right.", "quantities": [{"quantity": "the saddle's energy from the gas, in eV", "methods_and_checks": ["Plane-wave PAW DFT on slabs in VASP 6.6.1, with no zero-point terms. A learned potential proposed the structures, r²SCAN+rVV10 converged them, and any other method is a single point on those. This sort of step missed our check against measurements. Against 4 measured apparent activation energies, of silanes with silica's OH and of water with Al–CH₃, with zero-point terms added, r²SCAN+rVV10 was off by 0.27 eV on average (31% of their mean size), and too low in 2. On the same structures the error was 0.26 eV (30%) in HSE06-D3(BJ), 0.28 eV (33%) in rev-vdW-DF2, 0.48 eV (56%) in RPBE. Of 5 differences over 0.3 eV between those cases, r²SCAN+rVV10 had the right sign in 3, and was off by 0.45 eV (55%) on average. One reference was measured in supercritical CO₂, and one is our slope through two measured rates. No barrier of a metal precursor, or on a nitride, was checked. As a rough test of energies, one molecule's ligand exchanges in r²SCAN+rVV10 released this share of a whole cycle's measured heat, which includes the film's condensation: 72% for Al₂O₃. These checks, and any counts of repeated searches, are from calculations in our DFT code, another code. On our DFT code's structures for 81 cases, VASP's barriers and energies differed from that code's by a mean 0.016 eV in r²SCAN+rVV10 (1.4% of their mean size), by 0.009 eV or less in HSE06-D3(BJ) and RPBE (under 1%), and by 0.031 eV in rev-vdW-DF2 (3%). In the 38 quickest of 64 cases that were repeated whole, r²SCAN+rVV10's values differed by a median 0.013 eV (1%). But three of those searches ended with another path or site, and had values up to fourfold, or 1.5 eV, apart. RPBE has no dispersion term, so can put a state that dispersion binds, as it does a large adsorbed molecule, far too high. The methods' agreement is therefore also counted without it."], "agreement": {"margin": 0.03, "all methods but RPBE": {"on_each_pair's_order": {"agree": 0, "disagree": 0, "too_close_to_tell": 1}}, "all methods": {"on_each_pair's_order": {"agree": 0, "disagree": 0, "too_close_to_tell": 1}}, "HSE06-D3(BJ) against r²SCAN+rVV10": {"on_each_pair's_order": {"agree": 0, "disagree": 0, "too_close_to_tell": 1}, "mean_difference": -0.075, "mean_absolute_difference_as_percent_of_the_mean_size": 27.8}, "rev-vdW-DF2 against r²SCAN+rVV10": {"on_each_pair's_order": {"agree": 1, "disagree": 0}, "mean_difference": 0.04, "mean_absolute_difference_as_percent_of_the_mean_size": 14.8}, "RPBE against r²SCAN+rVV10": {"on_each_pair's_order": {"agree": 1, "disagree": 0}, "mean_difference": 0.555, "mean_absolute_difference_as_percent_of_the_mean_size": 205.6}}}, {"quantity": "the adsorption energy, in eV"}, {"quantity": "the reaction energy, in eV", "methods_and_checks": ["Plane-wave PAW DFT on slabs in VASP 6.6.1, with no zero-point terms. A learned potential proposed the structures, r²SCAN+rVV10 converged them, and any other method is a single point on those. This sort of step missed our check against measurements. Against 4 measured apparent activation energies, of silanes with silica's OH and of water with Al–CH₃, with zero-point terms added, r²SCAN+rVV10 was off by 0.27 eV on average (31% of their mean size), and too low in 2. On the same structures the error was 0.26 eV (30%) in HSE06-D3(BJ), 0.28 eV (33%) in rev-vdW-DF2, 0.48 eV (56%) in RPBE. Of 5 differences over 0.3 eV between those cases, r²SCAN+rVV10 had the right sign in 3, and was off by 0.45 eV (55%) on average. One reference was measured in supercritical CO₂, and one is our slope through two measured rates. No barrier of a metal precursor, or on a nitride, was checked. As a rough test of energies, one molecule's ligand exchanges in r²SCAN+rVV10 released this share of a whole cycle's measured heat, which includes the film's condensation: 72% for Al₂O₃. These checks, and any counts of repeated searches, are from calculations in our DFT code, another code. On our DFT code's structures for 81 cases, VASP's barriers and energies differed from that code's by a mean 0.016 eV in r²SCAN+rVV10 (1.4% of their mean size), by 0.009 eV or less in HSE06-D3(BJ) and RPBE (under 1%), and by 0.031 eV in rev-vdW-DF2 (3%). In the 38 quickest of 64 cases that were repeated whole, r²SCAN+rVV10's values differed by a median 0.013 eV (1%). But three of those searches ended with another path or site, and had values up to fourfold, or 1.5 eV, apart. RPBE has no dispersion term, so can put a state that dispersion binds, as it does a large adsorbed molecule, far too high. The methods' agreement is therefore also counted without it."], "agreement": {"margin": 0.03, "all methods but RPBE": {"on_each_pair's_order": {"agree": 1, "disagree": 0}}, "all methods": {"on_each_pair's_order": {"agree": 1, "disagree": 0}}, "HSE06-D3(BJ) against r²SCAN+rVV10": {"on_each_pair's_order": {"agree": 1, "disagree": 0}, "mean_difference": -0.06, "mean_absolute_difference_as_percent_of_the_mean_size": 24.0}, "rev-vdW-DF2 against r²SCAN+rVV10": {"on_each_pair's_order": {"agree": 1, "disagree": 0}, "mean_difference": 0.025, "mean_absolute_difference_as_percent_of_the_mean_size": 10.0}, "RPBE against r²SCAN+rVV10": {"on_each_pair's_order": {"agree": 1, "disagree": 0}, "mean_difference": 0.425, "mean_absolute_difference_as_percent_of_the_mean_size": 170.0}}}]}